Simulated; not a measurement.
{"fragment": "CH2C(CH)OH", "formula": "C3H4O", "face": "Ni(111)", "about": "Part of a network of reactions for the thermal atomic layer deposition of Ni on itself. The slab was cut from the crystal at rev-vdW-DF2's lattice (a = 3.497 Å), and is 6.1 Å thick, with its lowest 50% of atoms held. It's a magnet in rev-vdW-DF2, with up to 0.7 μB on an atom, and the learned potentials that proposed its structures take no spin. In rev-vdW-DF2's tests of this slab with Cl, CO and an adatom, a finer k-mesh than the energies' moved an energy of adsorption by up to 0.01 eV (0.8%), a wider cell (where the site was the same) by 0.007 eV (0.4%), and more held layers by 0.01 eV (0.6%), where the percentages are of those energies' mean size. r²SCAN+rVV10 makes the clean slab a stronger magnet than rev-vdW-DF2 does (0.81 μB an atom against 0.65), and can stand apart on it: counted from CH₄ and H₂, it puts a C atom 0.48 eV higher, against at most 0.13 on the pure metals without spin.", "method": "Plane-wave PAW DFT. rev-vdW-DF2 made the structures and vibrations, from starts that learned potentials proposed, and r²SCAN+rVV10, optB88-vdW and RPBE are single points on those structures. optB88-vdW is close kin to rev-vdW-DF2, so their agreement shows little, and RPBE has no dispersion, so it binds large fragments too weakly. A star marks what is adsorbed. Each fragment is alone in its cell on a clean face, where a film that grows is crowded and rough. Energies are electronic, with no zero-point energy unless they say so. The slab is Ni64, with its lowest 32 atoms held, in a cell of 0.85 nm² by 22.5 Å, with a dipole correction. Its k-mesh is 2×2 shifted for structures and 3×3 shifted for energies, which are extrapolated from a Gaussian smearing of 0.2 eV. Each energy had a search for lower electronic states. rev-vdW-DF2's also tested for a magnet, and the other methods have spin only where it found one. Free molecules and solids were relaxed in rev-vdW-DF2 too, in cells and meshes of their own, and each method has one cutoff for them and the slab. Atoms count as bonded within 1.22 times the sum of their covalent radii plus 0.1 Å, and hollows of different stacking aren't told apart. Wavenumbers are with the slab held still, so by the reduced mass the stretch of a bond to one of its atoms is too low, by up to about half where that atom is much the lighter.", "search": "The learned potential PET-MAD relaxed 112 starts, which were made by docking it at random sites. It then tried 64 changes to the lowest. Another learned potential relaxed 144 more starts. DFT relaxed 5 of the proposed structures.", "known_errors": ["Against 9 binding energies of H, O and small molecules on Ru, Rh and Ir, derived from measurements, the mean absolute error was 0.33 eV (29% of the mean size) in rev-vdW-DF2, 0.49 (43%) in r²SCAN+rVV10, 0.33 (29%) in optB88-vdW and 0.29 (25%) in RPBE. In rev-vdW-DF2, all of them were too strong. RPBE's error is mostly that of NH₃ and two alkanes, which it binds too weakly or not at all. In rev-vdW-DF2, 7 differences between them of over 0.2 eV (0.61 on average) were 25% off, and 100% had the right sign. So rev-vdW-DF2 missed our pass mark (0.2 eV and 25%, with differences under 50% off and 85% right in sign). Trends between faces are barely tested. No measured case had a halogen, a precursor or a large ligand, or was on Mo or a compound.", "A random 75 early fragments were searched again, about three times as hard and from another seed. In rev-vdW-DF2 that found a state over 0.1 eV lower (3% of a mean formation energy) in 6 of them, by at most 0.8 eV. The larger ones among them had had about 50 to 65 starts on PET-MAD, where later ones have 112."], "first_starts_that_became_something_else_on_PET-MAD": {"CH2CHCOH*": 1}, "formation_energy_eV": {"reaction": "3 CH4(g) + H2O(g) → CH2C(CH)OH* + 5 H2(g)", "rev-vdW-DF2": 3.01, "r²SCAN+rVV10": 3.28, "optB88-vdW": 3.1, "RPBE": 4.58, "range": "1.57 eV, 45% of their mean size (0.27 eV without RPBE)", "signs": "agree"}, "in_rev-vdW-DF2": {"bonded": "C to 3 Ni (×2); C to 1 Ni", "bonds_to_the_slab_Å": {"C1–Ni(s)": [1.91, 2.05, 2.08], "C3–Ni(s)": [2.04], "C4–Ni(s)": [2.09, 2.23, 2.31]}, "own_bonds_Å": {"C1–H2": 1.12, "C1–C3": 1.43, "C3–C4": 1.46, "C4–H5": 1.1, "C4–H6": 1.14, "C3–O7": 1.36, "O7–H8": 0.98}, "bader_charge_e": -0.52, "bader_charges_e": {"C1": -0.38, "H2": 0.04, "C3": 0.47, "C4": -0.25, "H5": 0.07, "H6": 0.04, "O7": -1.06, "H8": 0.56}, "work_function_eV": {"clean": 5.33, "with_it": 4.71}, "d_band_centre_of_the_bonded_atoms_when_clean_eV": -1.46, "moment_of_the_cell_μB": {"clean": 41.45, "with_it": 40.22}, "largest_move_of_a_slab_atom_Å": 0.09, "wavenumbers_cm-1": "103 111 187 252 257 337 436 480 534 573 603 659 853 999 1003 1061 1131 1263 1329 1386 2583 2780 2950 3599", "poses_and_their_eV_above_it_on_the_structures_mesh": [["C to 3 Ni (×2); C to 1 Ni", 0.0], ["C to 3 Ni; C to 1 Ni (×2)", 0.07], ["C to 3 Ni (×2); C to 1 Ni", 0.08]], "structure_Å": "C1 0.00 0.00 1.45; H2 0.69 0.66 2.04; C3 -0.20 -1.28 2.05; C4 -1.34 -2.13 1.71; H5 -1.36 -3.08 2.27; H6 -2.33 -1.59 1.87; O7 0.61 -1.78 3.03; H8 1.45 -1.28 3.03; Ni(s) 1.35 0.66 0.05; Ni(s) 0.15 -1.52 0.05; Ni(s) -1.15 0.69 0.09; Ni(s) -1.15 -3.63 0.07; Ni(s) -2.42 -1.51 0.03"}, "run_times": ["a search for a fragment's poses with the learned potential PET-MAD (72 atoms): 556 s on 16 vCPUs (AMD EPYC).", "relaxations with a learned potential, and not DFT (72 atoms): 22 s on one shared H100.", "rev-vdW-DF2 relaxation of a slab, 6 runs (64 to 72 atoms): 78 to 768 s each on 16 vCPUs (AMD EPYC, Intel Xeon).", "rev-vdW-DF2 single point on a slab, with a search for lower electronic states, 4 runs (64 to 72 atoms): 115 to 453 s each on 16 vCPUs (AMD EPYC, Intel Xeon).", "r²SCAN+rVV10 single point on a slab, with a search for lower electronic states, 2 runs (64 to 72 atoms): 550 to 1,417 s each on 16 vCPUs (Intel Xeon).", "optB88-vdW single point on a slab, with a search for lower electronic states, 2 runs (64 to 72 atoms): 158 to 301 s each on 16 vCPUs (AMD EPYC, Intel Xeon).", "RPBE single point on a slab, with a search for lower electronic states, 2 runs (64 to 72 atoms): 316 to 382 s each on 16 vCPUs (Intel Xeon).", "rev-vdW-DF2 force constants of an adsorbate by finite differences in the DFT code, 2 runs (72 atoms): 714 to 818 s each on 16 vCPUs (Intel Xeon)."]}